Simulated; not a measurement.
{"material": "amorphous Si₀.₉Zr₀.₁O₂ on monolayer WS₂", "family": "amorphous insulators on monolayer channels", "design": {"channel": "WS2", "host": "Si", "guest": "Zr", "share": 0.1, "nitrogen": 0}, "what": "one periodic stack of amorphous Si₀.₉Zr₀.₁O₂ and monolayer WS₂, with two interfaces", "formula": "W12Zr4H8O86S24Si37", "method": "A stack is periodic, with one perfect trigonal prismatic sheet of 12 formula units between the two faces of a film of the insulator. The film was melted and quenched alone by the learned potential PET-MAD, with every mass set to 25 u, and four hydrogens on each face, which extra anions balance (two H₂O in an oxide). Restraints kept it within 21 Å, the anions apart, and each hydrogen on an anion near its face. That potential, with D3's dispersion, laid the sheet on the film and set the stack's height. Then r²SCAN+rVV10 relaxed its atoms for up to about eight steps at Γ, and r²SCAN at one other k-point lined up the sheet and the film's middle by the potentials at their atoms. The insulator's edges are medians over 6 cells of the glass alone, which PET-MAD quenched and r²SCAN relaxed. They are from PBE0 with 1/ε∞ of exact exchange, in one snapshot of PET-MAD's zero-point and 300 K vibrations. The sheet is cut from the 2H crystal, as r²SCAN+rVV10 relaxes that. Its edges are the free sheet's in HSE06, each moved as spin–orbit coupling moves r²SCAN's. The code is our DFT code, but for the crystal, the spin–orbit shifts and the glass's ε∞, which are VASP's.", "check_against_measurements": {"summary": "This method failed its check, against 20 barriers for holes by photoemission on MoS₂ and WS₂ of one or more layers. A change of insulator was 1.31 eV off (root mean square), where 0.5 was allowed and predicting no change gives 1.28. The values were 1.0 eV off, and the worst, one each of TiO₂ and ZnO, 2.5 eV. Three changes of channel on silica were 0.95 eV off, against 0.57. Six conduction edges by internal photoemission were from 0.4 eV too low to 1.4 eV too high. These figures are from before hydrogen was tethered to the anions in the melt. The channel's gap, which the barrier for electrons subtracts, is unchecked, as are the density, the permittivity and the bonds.", "properties": {}}, "caveats": ["The barriers rest on the dipoles of the film's faces, which the potential and the assumed amount of hydrogen set, and the standard errors leave that out. The potential feels no long-range field, and nothing keeps a film unpolarised. So a stack's barriers are for the film's middle, between faces whose own can differ by 2 eV. An insulator that is grown on a sheet may meet it quite differently, and its screening of the sheet's gap isn't included.", "A stack has a gap if r²SCAN gives it over 0.3 eV at its one k-point. The others are averaged in, and the mean is unsound if they are the majority.", "By our own rule, a cell is partly crystallised if its cations' strongest Bragg peak is over half a perfect crystal's. Glassy ones have 0.15 to 0.4 of it, and some lie between.", "The hybrid's gaps of these glasses can miss those of real films by about 2 eV either way. Silica's is 9.9 eV against a measured 8.9 (Afanas'ev and Stesmans, 2000).", "The quick quench leaves defects in some films, such as molecules of water, or silicon with under four anions."], "against_photoemission": "This very pair wasn't compared. In the check's SiO₂ on monolayer WS₂, the barrier for holes is 0.97 eV above one group's measured value. In the check's SiO₂ on multilayer WS₂, the insulator's conduction edge over the channel's valence edge is 0.59 eV above one group's measured value, and the barrier for holes is 0.85 eV above one group's measured value. This design may miss by another amount.", "this_stack": {"electron_barrier_ev": 3.134, "hole_barrier_ev": 4.168, "r2scan_gap_at_one_k_point_ev": 2.476}, "mean_of_all_stacks": {"electron_barrier_ev": 2.799, "hole_barrier_ev": 4.501, "percent_with_a_gap": 100.0}, "partly_crystallised": false, "strongest_bragg_peak_of_the_cations": 0.183, "closest_pair_across_without_hydrogen": {"atoms": "S–O", "angstrom": 3.07}, "hydrogens_on_no_anion": 0, "oxygens_with_two_or_more_hydrogens": 1, "silicons_with_under_four_anions": 0, "quench_ps": 13.8, "structure_from_learned_potential": {"lattice_angstrom": [[10.97, 0.0, 0.0], [-5.485, 9.5, 0.0], [0.0, 0.0, 26.975]], "sites_fractional": [["W", 0.1875, 0.6942, 0.0587], ["S", 0.8546, 0.3597, 0.9995], ["S", 0.8528, 0.3596, 0.1152], ["W", 0.3535, 0.026, 0.0578], ["S", 0.0223, 0.6943, 0.0008], ["S", 0.0187, 0.6921, 0.1159], ["W", 0.1867, 0.1922, 0.0577], ["S", 0.8545, 0.8593, 0.9995], ["S", 0.8526, 0.8585, 0.1155], ["W", 0.3542, 0.5263, 0.058], ["S", 0.0195, 0.1919, 0.0001], ["S", 0.0196, 0.1923, 0.1153], ["W", 0.5202, 0.8591, 0.0575], ["S", 0.1871, 0.5282, 0.0012], ["S", 0.1866, 0.526, 0.116], ["W", 0.5201, 0.3594, 0.0571], ["S", 0.1865, 0.0254, 0.0], ["S", 0.1868, 0.0259, 0.1159], ["W", 0.6865, 0.6924, 0.0572], ["S", 0.3525, 0.3591, 0.9996], ["S", 0.3542, 0.3592, 0.1152], ["W", 0.8529, 0.0248, 0.0576], ["S", 0.5196, 0.6922, 0.9995], ["S", 0.5208, 0.6933, 0.1155], ["W", 0.6871, 0.1928, 0.0572], ["S", 0.3527, 0.8592, 1.0], ["S", 0.3551, 0.8609, 0.1157], ["W", 0.8537, 0.5261, 0.0573], ["S", 0.5196, 0.192, 0.9996], ["S", 0.521, 0.1937, 0.1152], ["W", 0.0201, 0.8594, 0.0581], ["S", 0.6872, 0.5259, 0.9992], ["S", 0.6866, 0.5257, 0.115], ["W", 0.0196, 0.3591, 0.0579], ["S", 0.6873, 0.026, 0.9994], ["S", 0.6867, 0.0262, 0.1151], ["Si", 0.066, 0.3244, 0.6118], ["Si", 0.55, 0.5041, 0.5221], ["O", 0.9305, 0.3434, 0.6188], ["O", 0.2204, 0.2567, 0.5252], ["O", 0.9147, 0.1071, 0.4272], ["O", 0.7874, 0.1961, 0.2223], ["O", 0.5303, 0.6436, 0.7005], ["O", 0.0662, 0.0135, 0.7956], ["Si", 0.438, 0.1612, 0.7776], ["Si", 0.5655, 0.4866, 0.4071], ["O", 0.7109, 0.6159, 0.536], ["O", 0.7092, 0.984, 0.2853], ["O", 0.2975, 0.5956, 0.3788], ["Si", 0.3367, 0.8531, 0.6213], ["O", 0.8426, 0.5571, 0.4644], ["O", 0.9049, 0.2905, 0.733], ["O", 0.6855, 0.3382, 0.8933], ["Si", 0.429, 0.4844, 0.836], ["O", 0.7536, 0.1934, 0.5486], ["O", 0.86, 0.4772, 0.553], ["O", 0.9478, 0.6131, 0.8977], ["O", 0.5302, 0.4983, 0.4627], ["O", 0.9877, 0.4099, 0.8236], ["O", 0.9914, 0.7341, 0.8037], ["O", 0.1192, 0.38, 0.9022], ["O", 0.9752, 0.749, 0.5386], ["O", 0.8925, 0.0168, 0.2194], ["O", 0.9668, 0.2189, 0.2892], ["O", 0.3787, 0.5203, 0.2947], ["Si", 0.8045, 0.3309, 0.5831], ["O", 0.6692, 0.0107, 0.3799], ["O", 0.7164, 0.9885, 0.4794], ["O", 0.1833, 0.71, 0.8571], ["O", 0.7568, 0.5332, 0.8236], ["Si", 0.246, 0.8147, 0.2731], ["O", 0.7583, 0.2356, 0.4391], ["O", 0.3991, 0.6019, 0.8602], ["Si", 0.3418, 0.11, 0.3087], ["O", 0.4274, 0.7896, 0.7545], ["Si", 0.137, 0.8673, 0.5454], ["O", 0.3324, 0.7378, 0.2914], ["Zr", 0.3429, 0.6318, 0.7101], ["O", 0.2602, 0.6968, 0.4651], ["Zr", 0.194, 0.5382, 0.8421], ["O", 0.3337, 0.9751, 0.6557], ["O", 0.2985, 0.7169, 0.6563], ["Si", 0.5356, 0.947, 0.7744], ["O", 0.9186, 0.522, 0.7465], ["O", 0.102, 0.1506, 0.8661], ["O", 0.1702, 0.0969, 0.6759], ["O", 0.5445, 0.7594, 0.3401], ["O", 0.1502, 0.0099, 0.5694], ["O", 0.1656, 0.4357, 0.5694], ["Si", 0.5145, 0.252, 0.5858], ["Si", 0.0978, 0.1167, 0.5521], ["O", 0.2049, 0.9014, 0.4905], ["O", 0.6979, 0.6301, 0.3861], ["Si", 0.848, 0.5985, 0.5225], ["O", 0.7081, 0.8095, 0.7739], ["O", 0.5847, 0.4351, 0.3039], ["O", 0.2126, 0.8071, 0.5807], ["Zr", 0.8481, 0.4287, 0.4132], ["O", 0.4624, 0.9589, 0.4701], ["O", 0.9258, 0.0893, 0.6968], ["O", 0.4005, 0.2345, 0.6268], ["Si", 0.2591, 0.4216, 0.525], ["Si", 0.1821, 0.1908, 0.8063], ["O", 0.1228, 0.7721, 0.314], ["Si", 0.8343, 0.1223, 0.7371], ["Si", 0.6301, 0.6575, 0.7469], ["O", 0.6105, 0.9356, 0.8258], ["O", 0.9816, 0.7947, 0.385], ["O", 0.3248, 0.2468, 0.2928], ["O", 0.9678, 0.0228, 0.5156], ["O", 0.265, 0.3689, 0.8242], ["Zr", 0.5707, 0.0175, 0.5346], ["O", 0.0708, 0.8869, 0.8816], ["Si", 0.9899, 0.4321, 0.7645], ["Si", 0.139, 0.8638, 0.3632], ["O", 0.4657, 0.1079, 0.5565], ["O", 0.8623, 0.0836, 0.7923], ["O", 0.8152, 0.8867, 0.3523], ["O", 0.5033, 0.1762, 0.3289], ["O", 0.2533, 0.861, 0.3998], ["O", 0.4827, 0.8923, 0.593], ["O", 0.4228, 0.5269, 0.541], ["Si", 0.8313, 0.7856, 0.3922], ["O", 0.6156, 0.3704, 0.3982], ["O", 0.3242, 0.1765, 0.8096], ["O", 0.8283, 0.835, 0.4484], ["O", 0.4174, 0.1808, 0.7196], ["O", 0.5111, 0.4211, 0.8677], ["Si", 0.6843, 0.9109, 0.3385], ["Si", 0.8567, 0.6067, 0.776], ["O", 0.5876, 0.283, 0.7991], ["Si", 0.0987, 0.1858, 0.6967], ["Si", 0.6285, 0.3374, 0.3376], ["O", 0.1454, 0.3369, 0.6652], ["O", 0.0289, 0.167, 0.5947], ["O", 0.8428, 0.9091, 0.8601], ["Si", 0.4242, 0.4081, 0.3137], ["O", 0.423, 0.4252, 0.3741], ["O", 0.0474, 0.4894, 0.415], ["O", 0.7615, 0.6322, 0.7358], ["Si", 0.8412, 0.1052, 0.2538], ["Si", 0.3267, 0.1158, 0.6696], ["O", 0.7906, 0.3819, 0.3392], ["O", 0.1581, 0.2437, 0.7511], ["O", 0.2289, 0.4534, 0.469], ["Si", 0.867, 0.9856, 0.4703], ["Si", 0.7546, 0.9302, 0.8156], ["O", 0.4392, 0.0158, 0.7853], ["Si", 0.0151, 0.9807, 0.8525], ["Si", 0.2999, 0.859, 0.4568], ["Si", 0.0513, 0.7384, 0.8597], ["O", 0.5251, 0.3574, 0.5428], ["Si", 0.3823, 0.6512, 0.327], ["Si", 0.2102, 0.5583, 0.4311], ["O", 0.6617, 0.0376, 0.7329], ["O", 0.2114, 0.0291, 0.3474], ["O", 0.3275, 0.9882, 0.2698], ["Si", 0.7577, 0.094, 0.4279], ["Si", 0.6314, 0.3891, 0.8458], ["O", 0.6658, 0.3076, 0.6136], ["O", 0.5153, 0.5396, 0.7845], ["O", 0.1877, 0.7613, 0.2176], ["O", 0.1671, 0.5267, 0.7584], ["H", 0.0362, 0.1952, 0.2996], ["H", 0.1625, 0.6661, 0.2098], ["H", 0.96, 0.0708, 0.194], ["H", 0.705, 0.1412, 0.2024], ["H", 0.1016, 0.2852, 0.8891], ["H", 0.7752, 0.3437, 0.8881], ["H", 0.186, 0.4026, 0.9289], ["H", 0.8543, 0.5974, 0.9026]]}, "structure_after_r2scan": {"lattice_angstrom": [[10.97, 0.0, 0.0], [-5.485, 9.5, 0.0], [0.0, 0.0, 26.975]], "sites_fractional": [["W", 0.185, 0.7426, 0.0606], ["S", 0.852, 0.4081, 0.0018], ["S", 0.8516, 0.4086, 0.1183], ["W", 0.3517, 0.0751, 0.0603], ["S", 0.0191, 0.7436, 0.0026], ["S", 0.0174, 0.7415, 0.1185], ["W", 0.1849, 0.2412, 0.0605], ["S", 0.8519, 0.9084, 0.0021], ["S", 0.8503, 0.9068, 0.1187], ["W", 0.352, 0.5751, 0.0601], ["S", 0.0167, 0.2394, 0.0028], ["S", 0.018, 0.2413, 0.1186], ["W", 0.5176, 0.9079, 0.0602], ["S", 0.1847, 0.576, 0.0023], ["S", 0.1848, 0.5744, 0.1181], ["W", 0.5186, 0.4081, 0.0597], ["S", 0.1847, 0.0749, 0.0022], ["S", 0.1852, 0.075, 0.1188], ["W", 0.6849, 0.7414, 0.06], ["S", 0.3509, 0.4078, 0.0019], ["S", 0.3525, 0.4085, 0.1182], ["W", 0.8508, 0.0737, 0.0607], ["S", 0.5181, 0.7417, 0.0018], ["S", 0.5183, 0.7414, 0.1183], ["W", 0.685, 0.2419, 0.06], ["S", 0.3512, 0.9084, 0.002], ["S", 0.3518, 0.9087, 0.1186], ["W", 0.852, 0.5752, 0.0599], ["S", 0.518, 0.2409, 0.0018], ["S", 0.5186, 0.2422, 0.1183], ["W", 0.018, 0.9086, 0.0606], ["S", 0.6856, 0.5751, 0.0015], ["S", 0.6849, 0.5746, 0.118], ["W", 0.0177, 0.4077, 0.0602], ["S", 0.6849, 0.0746, 0.0021], ["S", 0.684, 0.0748, 0.1184], ["Si", 0.0552, 0.2947, 0.6078], ["Si", 0.5432, 0.4799, 0.5196], ["O", 0.9198, 0.3136, 0.616], ["O", 0.2187, 0.232, 0.5239], ["O", 0.9037, 0.0753, 0.4212], ["O", 0.8088, 0.2106, 0.2385], ["O", 0.558, 0.6689, 0.6982], ["O", 0.074, 0.0167, 0.796], ["Si", 0.4452, 0.1628, 0.7755], ["Si", 0.5552, 0.4554, 0.4047], ["O", 0.704, 0.5938, 0.5326], ["O", 0.7103, 0.9601, 0.2828], ["O", 0.2925, 0.5704, 0.377], ["Si", 0.3326, 0.8347, 0.6206], ["O", 0.8313, 0.5251, 0.4626], ["O", 0.9206, 0.2947, 0.7327], ["O", 0.6889, 0.334, 0.8882], ["Si", 0.4388, 0.4893, 0.8312], ["O", 0.7461, 0.173, 0.5438], ["O", 0.8502, 0.4547, 0.5531], ["O", 0.9592, 0.6188, 0.8975], ["O", 0.5206, 0.4696, 0.4603], ["O", 0.0024, 0.417, 0.8231], ["O", 0.0053, 0.7408, 0.8038], ["O", 0.1415, 0.3917, 0.9034], ["O", 0.9696, 0.7231, 0.5348], ["O", 0.9426, 0.058, 0.2334], ["O", 0.9362, 0.1924, 0.3168], ["O", 0.3632, 0.487, 0.2923], ["Si", 0.7948, 0.3053, 0.5808], ["O", 0.6536, 0.9718, 0.3776], ["O", 0.7131, 0.9665, 0.477], ["O", 0.1965, 0.7182, 0.8574], ["O", 0.7698, 0.5377, 0.8213], ["Si", 0.2319, 0.7834, 0.2717], ["O", 0.7496, 0.2066, 0.4334], ["O", 0.4131, 0.6091, 0.8558], ["Si", 0.3309, 0.0801, 0.3068], ["O", 0.4403, 0.7966, 0.7565], ["Si", 0.1304, 0.8406, 0.5443], ["O", 0.3188, 0.7063, 0.2893], ["Zr", 0.3646, 0.6385, 0.7127], ["O", 0.255, 0.6691, 0.4637], ["Zr", 0.207, 0.5468, 0.8427], ["O", 0.3312, 0.9588, 0.654], ["O", 0.3029, 0.7052, 0.6577], ["Si", 0.5472, 0.9536, 0.7771], ["O", 0.935, 0.5287, 0.7457], ["O", 0.1164, 0.1587, 0.8658], ["O", 0.1652, 0.0765, 0.6762], ["O", 0.5364, 0.7269, 0.3338], ["O", 0.1405, 0.9827, 0.5676], ["O", 0.1537, 0.4069, 0.5652], ["Si", 0.5049, 0.2261, 0.5831], ["Si", 0.0915, 0.0904, 0.5484], ["O", 0.2038, 0.8754, 0.4903], ["O", 0.6895, 0.5979, 0.3837], ["Si", 0.8394, 0.5726, 0.5202], ["O", 0.7217, 0.8144, 0.7772], ["O", 0.5728, 0.4066, 0.3014], ["O", 0.203, 0.7816, 0.5816], ["Zr", 0.8409, 0.402, 0.4095], ["O", 0.458, 0.932, 0.4669], ["O", 0.9254, 0.0792, 0.699], ["O", 0.3912, 0.2124, 0.6238], ["Si", 0.2522, 0.3951, 0.5224], ["Si", 0.1914, 0.1945, 0.805], ["O", 0.1111, 0.7423, 0.3135], ["Si", 0.844, 0.1261, 0.7388], ["Si", 0.6488, 0.6699, 0.7456], ["O", 0.6227, 0.9418, 0.8281], ["O", 0.9734, 0.7675, 0.385], ["O", 0.3139, 0.2162, 0.2903], ["O", 0.9727, 0.0011, 0.5076], ["O", 0.2743, 0.3736, 0.821], ["Zr", 0.5634, 0.9952, 0.5318], ["O", 0.0842, 0.8941, 0.882], ["Si", 0.0062, 0.4381, 0.7638], ["Si", 0.1299, 0.8358, 0.3623], ["O", 0.4545, 0.0829, 0.5527], ["O", 0.8729, 0.0912, 0.7944], ["O", 0.8055, 0.8538, 0.3494], ["O", 0.4937, 0.1477, 0.3262], ["O", 0.2439, 0.832, 0.3987], ["O", 0.4766, 0.8734, 0.5908], ["O", 0.4155, 0.5026, 0.5385], ["Si", 0.8207, 0.7545, 0.3902], ["O", 0.6041, 0.3388, 0.3956], ["O", 0.3334, 0.1802, 0.8077], ["O", 0.8126, 0.8045, 0.4459], ["O", 0.4169, 0.1675, 0.7171], ["O", 0.5225, 0.4278, 0.8623], ["Si", 0.6754, 0.8787, 0.3349], ["Si", 0.8731, 0.6141, 0.7749], ["O", 0.5961, 0.2923, 0.7928], ["Si", 0.0983, 0.1706, 0.6962], ["Si", 0.618, 0.3094, 0.3347], ["O", 0.1387, 0.309, 0.6596], ["O", 0.0142, 0.137, 0.589], ["O", 0.8564, 0.9179, 0.8625], ["Si", 0.4118, 0.3773, 0.3113], ["O", 0.4126, 0.3951, 0.3718], ["O", 0.0407, 0.4639, 0.413], ["O", 0.7794, 0.6431, 0.7349], ["Si", 0.8515, 0.1073, 0.2671], ["Si", 0.3223, 0.0981, 0.6682], ["O", 0.7815, 0.3589, 0.3362], ["O", 0.1661, 0.2411, 0.7485], ["O", 0.2216, 0.4242, 0.466], ["Si", 0.86, 0.9593, 0.466], ["Si", 0.7672, 0.9372, 0.8181], ["O", 0.45, 0.0213, 0.788], ["Si", 0.0279, 0.9882, 0.8537], ["Si", 0.2942, 0.8312, 0.4551], ["Si", 0.0636, 0.7454, 0.8601], ["O", 0.5218, 0.3352, 0.5406], ["Si", 0.3715, 0.6209, 0.3239], ["Si", 0.2037, 0.5314, 0.4289], ["O", 0.6716, 0.0445, 0.7354], ["O", 0.2028, 0.0012, 0.3466], ["O", 0.3146, 0.9568, 0.2686], ["Si", 0.7472, 0.0635, 0.4235], ["Si", 0.6412, 0.3926, 0.8413], ["O", 0.6544, 0.2759, 0.6115], ["O", 0.5195, 0.5454, 0.7782], ["O", 0.1699, 0.7294, 0.217], ["O", 0.1826, 0.5307, 0.7582], ["H", 0.9986, 0.1642, 0.3311], ["H", 0.1522, 0.638, 0.2069], ["H", 0.0214, 0.1307, 0.2157], ["H", 0.7528, 0.1732, 0.209], ["H", 0.1218, 0.2963, 0.8903], ["H", 0.7807, 0.3428, 0.8852], ["H", 0.2086, 0.4137, 0.93], ["H", 0.8666, 0.6046, 0.9031]]}, "definitions": "The barrier for holes is the channel's valence edge less the insulator's, and that for electrons is the insulator's conduction edge less the channel's. By our own rule, the glass's valence edge passes over one filled level for every 20 anions, which in oxides usually puts it 0.2 to 0.7 eV under the highest, and with nitrogen can put it further. Its conduction edge passes over up to as many empty levels that are spread over fewer than ten atoms.", "run_times": ["r²SCAN and HSE06 on the channel in our DFT code, 2 runs (3 to 12 atoms): 22 to 28 s each on 16 vCPUs (AMD EPYC, Intel Xeon).", "melt, quench and vibrations of the glass with PET-MAD, 6 runs (114 atoms): 2,374 to 2,482 s each on 4 vCPUs (AMD EPYC).", "r²SCAN relaxation of the glass in our DFT code, 6 runs (114 atoms): 124 to 277 s each on 16 vCPUs (AMD EPYC, Intel Xeon).", "levels of the glass in our DFT code, once with HSE06 and twice with dielectric-dependent PBE0, 6 runs (114 atoms): 188 to 464 s each on 16 vCPUs (AMD EPYC, Intel Xeon).", "melt and quench of the film with PET-MAD, 16 runs (135 atoms): 1,825 to 2,632 s each on 4 vCPUs (AMD EPYC).", "relaxation of the sheet on the film with PET-MAD and D3, 16 runs (171 atoms): 343 to 940 s each on 4 vCPUs (AMD EPYC).", "r²SCAN+rVV10 relaxation of the stack in our DFT code, 16 runs (171 atoms): 66 to 147 s each on 16 vCPUs (AMD EPYC, Intel Xeon)."]}